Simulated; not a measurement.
{"material": "amorphous SiO₂/largely crystalline HfO₂ with an oxide layer of 75% Ho and 25% Gd", "family": "dipole layers between amorphous silica and largely crystalline hafnia", "design": {"dopant": "Ho", "codopant": "Gd", "share": 25}, "added_cations_1e14_per_cm2": {"Gd": 1.81, "Ho": 5.44}, "method": "Learned potentials made this structure. NEP89 quenched the two films, and PET-MAD relaxed them, and then, with every mass set to 25 u, melted the middle of the stack at 5000 K, held it at 3200 K for 4.5 ps, cooled it to 1400 K in 9 ps and then to 100 K, and relaxed it. r²SCAN in VASP at 420 eV (PAW, Γ point, dipole correction) then relaxed it for up to 12 steps, towards 0.12 eV/Å. Atoms tagged 0 stayed where the potentials put them, and those tagged 2 moved as one body. A threshold shift is the vacuum step of a blank, which is the same stack with a layer of HfO₂, less this stack's. The learned potential is poor for open 4f shells, so it melted Y in place of Gd, and only the DFT relaxation tells the two apart. There Gd is trivalent, with its 4f electrons held in the core, so their levels are left out of the gap. The learned potential is poor for open 4f shells, so it melted Y in place of Ho, and only the DFT relaxation tells the two apart. There Ho is trivalent, with its 4f electrons held in the core, so their levels are left out of the gap. Our DFT code has no PAW file of Eu, Gd or Yb with 4f in the core, so VASP calculated these cells. The undoped ones are our DFT code's.", "check_against_measurements": "This method missed its check: for six elements, differences between mean shifts were 0.32 V off, where 0.25 was allowed and predicting no change gives 0.44. That supports a large change's direction, and not its size. The other quantities are unchecked. Measured with Gd alone, in other stacks: about −0.35 V from a cap of unknown dose, though +0.11 V without the gate's silicon overlayer (Caraveo-Frescas et al., Applied Physics Letters, 2012). No measured shift was compared for Ho.", "limits": "There is no silicon channel, gate metal or fixed charge, and the layer was put at the interface by hand. The potentials have no explicit long-range electrostatics. PET-MAD's energies favour large dipoles more than r²SCAN's do, so it probably exaggerates differences between layers. The slab's free faces can set its gap. The melt's height is fixed by an assumed volume for each oxide, which the added thickness mostly repeats.", "note": "This is one small glass. Its step scatters from glass to glass by 0.6 to 1.2 V, depending on the layer, so only the mean of many is a prediction. A state's shares are of its weight inside VASP's PAW spheres, and another division would give other shares.", "caution": "Some of these results are doubtful; see the notes after them.", "zero_of_the_shifts": "The blank only adds HfO₂ to HfO₂, which should shift nothing, yet its vacuum step lies 0.26 ± 0.05 V from that of the stack with no layer, for an unknown cause. So the zero of these shifts is unsure by about that much, and those from the blank were mostly more negative than the measured ones. This layer's mean shift is negative from the blank and positive from the stack with no layer, so the calculation doesn't show which way it moves a threshold.", "threshold_shift_of_all_cells_V": {"mean": -0.245, "standard_error": 0.076, "cells": 127, "mean_from_the_stack_with_no_layer": 0.015}, "r2SCAN": {"vacuum_step_hafnia_less_silica_eV": -0.951, "slab_gap_eV": 4.191, "highest_filled_state_shares": {"O": 0.92, "Si": 0.0, "Hf": 0.08, "Ho": 0.0, "Gd": 0.0}, "lowest_empty_state_shares": {"O": 0.21, "Si": 0.02, "Hf": 0.49, "Ho": 0.13, "Gd": 0.15}, "threshold_shift_V": -0.415, "largest_force_left_eV_per_angstrom": 0.132, "dopants": {"Gd": {"effective_coordination_number": 5.99, "oxygen_bond_angstrom": 2.343, "share_of_its_oxygens_on_Si": 0.77, "share_of_its_oxygens_on_Hf": 0.31}, "Ho": {"effective_coordination_number": 4.78, "oxygen_bond_angstrom": 2.228, "share_of_its_oxygens_on_Si": 0.56, "share_of_its_oxygens_on_Hf": 0.56}}, "Si_O_Si_bridges": 38, "oxygens_on_one_Si": 20, "O_O_bonds": 0}, "structure_from_the_learned_potentials": {"cell_angstrom": [10.5, 10.5, 29.0], "elements": "O O O O O Si Si O Si Si Si Si O O O O O O Si O O O Si O Si Si O Si Si O O O O O O Si O O O O Si O O O O Si Si Si O O O Si Si Si O O O O O O O Si O O O Si O O Si Si O O Hf O O O Hf Hf O O O O Hf O O Hf O O Hf O Hf O O O Hf O O O O O Hf Hf O O O O O O O Hf O O O O O O O Hf Hf Hf Hf O O O O O Hf O O Hf Hf O O Hf Hf O O Hf Hf O Hf Hf O O Ho O O O Ho Gd O O O O Ho O Gd O O O Ho Ho Ho O", "tags": "00011101110100101100001110110011101000110001010010101100001001111000111112211211212111211122221112222112222221121112112221112222221211211211122111111111111111111111", "positions_angstrom": [[0.65, 7.372, 8.576], [7.923, 1.244, 8.805], [8.606, 9.774, 5.792], [3.116, 8.145, 14.571], [3.542, 0.975, 10.578], [7.433, 6.86, 9.968], [7.054, 9.508, 6.234], [6.419, 8.014, 10.423], [8.147, 2.82, 9.162], [3.061, 7.674, 19.116], [3.577, 5.791, 7.167], [6.265, 8.689, 11.885], [9.646, 9.429, 8.099], [1.666, 3.479, 5.24], [8.939, 7.234, 10.251], [0.365, 2.667, 7.338], [1.234, 6.062, 13.54], [6.064, 7.484, 13.019], [6.63, 6.561, 6.97], [2.725, 1.775, 6.861], [2.504, 6.864, 6.568], [7.392, 6.573, 8.414], [4.854, 2.701, 13.16], [6.069, 10.269, 14.724], [5.929, 4.219, 10.708], [6.426, 0.661, 8.542], [5.861, 0.356, 9.968], [9.352, 2.9, 11.905], [10.016, 9.482, 6.531], [9.395, 3.806, 5.467], [2.314, 3.173, 9.843], [9.378, 2.899, 10.216], [4.822, 9.482, 11.874], [0.58, 0.2, 6.348], [4.716, 4.237, 9.701], [1.262, 1.297, 7.351], [8.175, 3.65, 7.78], [7.003, 2.709, 5.541], [6.885, 5.555, 10.868], [6.853, 3.096, 10.068], [0.353, 3.848, 6.191], [1.536, 0.612, 8.78], [5.041, 6.431, 7.258], [5.557, 1.482, 12.295], [3.737, 4.37, 6.421], [0.207, 5.472, 12.425], [5.783, 1.675, 5.85], [3.136, 2.977, 5.856], [1.075, 1.144, 11.186], [4.432, 2.27, 5.123], [3.324, 2.287, 13.396], [7.929, 3.869, 6.193], [3.141, 4.626, 9.974], [2.148, 1.58, 10.103], [6.676, 9.743, 7.807], [6.801, 7.912, 6.065], [5.627, 1.62, 7.484], [6.175, 0.134, 5.408], [7.502, 9.634, 12.237], [0.434, 5.36, 6.808], [0.163, 8.031, 6.115], [0.074, 7.328, 10.094], [0.421, 8.725, 10.787], [2.484, 0.224, 15.124], [0.147, 3.807, 12.374], [0.928, 6.899, 7.021], [2.892, 5.455, 8.598], [7.207, 5.324, 6.083], [4.895, 0.463, 11.227], [1.959, 9.18, 14.997], [0.534, 5.991, 10.908], [1.015, 8.732, 16.261], [1.269, 0.256, 19.703], [1.469, 0.186, 21.864], [10.214, 8.291, 23.874], [6.653, 6.753, 20.254], [6.235, 7.602, 18.371], [3.216, 1.603, 22.348], [10.117, 9.629, 18.798], [5.072, 5.83, 17.968], [6.718, 0.233, 23.819], [1.963, 8.86, 19.457], [10.214, 6.851, 22.351], [3.481, 6.621, 20.256], [1.34, 1.539, 17.999], [8.725, 5.184, 16.652], [4.965, 7.966, 22.061], [5.209, 3.269, 18.401], [0.429, 7.766, 18.089], [5.619, 2.787, 14.6], [4.966, 9.439, 23.449], [8.477, 5.437, 21.865], [3.216, 0.233, 23.821], [8.463, 7.963, 22.063], [7.188, 2.968, 18.63], [3.112, 1.145, 20.066], [7.832, 6.33, 15.161], [6.712, 8.292, 23.877], [4.965, 2.717, 22.057], [6.717, 5.482, 23.82], [4.966, 4.188, 23.448], [3.24, 2.474, 18.326], [8.481, 9.058, 14.818], [10.219, 5.482, 23.824], [3.216, 5.484, 23.822], [3.217, 8.293, 23.875], [8.477, 0.186, 21.865], [1.468, 5.436, 21.865], [10.218, 0.231, 23.822], [8.404, 5.694, 19.807], [4.417, 0.864, 17.71], [8.466, 2.714, 22.062], [10.074, 6.834, 19.862], [7.03, 9.362, 19.136], [3.136, 3.91, 19.656], [1.465, 7.964, 22.064], [6.8, 4.238, 20.089], [6.653, 8.349, 14.874], [3.214, 6.854, 22.35], [6.713, 6.853, 22.351], [1.466, 9.438, 23.45], [8.052, 3.465, 12.645], [5.379, 4.029, 12.257], [9.955, 3.681, 16.161], [4.971, 0.19, 21.864], [10.218, 3.042, 23.872], [8.466, 9.437, 23.45], [6.714, 3.043, 23.874], [1.469, 2.714, 22.06], [1.468, 4.188, 23.449], [8.522, 0.12, 19.628], [3.218, 3.042, 23.874], [6.858, 1.41, 20.048], [5.085, 4.443, 16.345], [6.715, 1.604, 22.349], [10.154, 1.296, 20.27], [7.928, 6.555, 18.01], [8.469, 4.188, 23.449], [4.801, 4.926, 19.81], [7.022, 3.924, 16.694], [10.151, 1.905, 16.844], [10.217, 1.601, 22.348], [4.967, 5.439, 21.863], [10.183, 6.578, 16.639], [10.074, 7.564, 14.602], [3.525, 3.176, 16.429], [9.463, 1.333, 12.355], [2.215, 6.896, 17.999], [5.072, 10.494, 19.583], [7.179, 5.32, 13.338], [4.422, 8.518, 18.862], [8.898, 4.17, 18.577], [3.111, 5.405, 11.365], [4.934, 5.498, 14.689], [4.428, 1.038, 15.547], [5.856, 8.167, 16.565], [1.134, 1.069, 13.44], [9.997, 1.123, 15.083], [8.509, 1.403, 17.947], [0.856, 9.339, 13.766], [8.014, 0.54, 13.87], [9.958, 10.385, 10.012], [3.407, 6.402, 13.343], [9.28, 6.089, 12.944]]}, "structure_after_r2SCAN": {"cell_angstrom": [10.5, 10.5, 29.0], "elements": "O O O O O Si Si O Si Si Si Si O O O O O O Si O O O Si O Si Si O Si Si O O O O O O Si O O O O Si O O O O Si Si Si O O O Si Si Si O O O O O O O Si O O O Si O O Si Si O O Hf O O O Hf Hf O O O O Hf O O Hf O O Hf O Hf O O O Hf O O O O O Hf Hf O O O O O O O Hf O O O O O O O Hf Hf Hf Hf O O O O O Hf O O Hf Hf O O Hf Hf O O Hf Hf O Hf Hf O O Ho O O O Ho Gd O O O O Ho O Gd O O O Ho Ho Ho O", "tags": "00011101110100101100001110110011101000110001010010101100001001111000111112211211212111211122221112222112222221121112112221112222221211211211122111111111111111111111", "positions_angstrom": [[0.65, 7.372, 8.576], [7.923, 1.244, 8.805], [8.606, 9.774, 5.792], [3.026, 8.199, 14.496], [3.54, 1.011, 10.514], [7.412, 6.847, 9.966], [7.054, 9.508, 6.234], [6.366, 7.982, 10.394], [8.129, 2.824, 9.155], [2.905, 7.715, 18.971], [3.577, 5.791, 7.167], [6.166, 8.662, 11.846], [9.646, 9.429, 8.099], [1.666, 3.479, 5.24], [8.913, 7.233, 10.262], [0.365, 2.667, 7.338], [1.212, 6.059, 13.494], [5.945, 7.479, 12.988], [6.63, 6.561, 6.97], [2.725, 1.775, 6.861], [2.504, 6.864, 6.568], [7.392, 6.573, 8.414], [4.752, 2.702, 13.112], [6.082, 10.324, 14.682], [5.892, 4.193, 10.671], [6.426, 0.661, 8.542], [5.863, 0.362, 9.97], [9.289, 2.878, 11.878], [10.016, 9.482, 6.531], [9.395, 3.806, 5.467], [2.254, 3.192, 9.844], [9.344, 3.001, 10.206], [4.733, 9.467, 11.801], [0.58, 0.2, 6.348], [4.672, 4.189, 9.674], [1.262, 1.297, 7.351], [8.175, 3.65, 7.78], [7.003, 2.709, 5.541], [6.856, 5.528, 10.838], [6.816, 3.066, 10.044], [0.353, 3.848, 6.191], [1.536, 0.612, 8.78], [5.041, 6.431, 7.258], [5.484, 1.448, 12.318], [3.737, 4.37, 6.421], [0.167, 5.428, 12.422], [5.783, 1.675, 5.85], [3.136, 2.977, 5.856], [1.055, 1.122, 11.153], [4.432, 2.27, 5.123], [3.203, 2.325, 13.246], [7.929, 3.869, 6.193], [3.112, 4.624, 9.966], [2.126, 1.596, 10.088], [6.676, 9.743, 7.807], [6.801, 7.912, 6.065], [5.627, 1.62, 7.484], [6.175, 0.134, 5.408], [7.404, 9.583, 12.25], [0.434, 5.36, 6.808], [0.163, 8.031, 6.115], [0.052, 7.289, 10.089], [0.412, 8.683, 10.788], [2.456, 0.265, 15.087], [0.1, 3.754, 12.393], [0.928, 6.899, 7.021], [2.892, 5.455, 8.598], [7.207, 5.324, 6.083], [4.857, 0.463, 11.197], [1.884, 9.237, 14.946], [0.475, 5.928, 10.886], [0.932, 8.784, 16.201], [1.104, 0.294, 19.572], [1.291, 0.214, 21.709], [10.035, 8.319, 23.719], [6.477, 6.787, 20.115], [6.082, 7.643, 18.248], [3.038, 1.63, 22.192], [9.954, 9.672, 18.686], [4.937, 5.869, 17.835], [6.54, 0.26, 23.664], [1.812, 8.905, 19.323], [10.036, 6.879, 22.195], [3.326, 6.66, 20.111], [1.188, 1.591, 17.89], [8.597, 5.249, 16.566], [4.787, 7.993, 21.905], [5.066, 3.302, 18.253], [0.276, 7.816, 17.993], [5.447, 2.818, 14.582], [4.788, 9.466, 23.294], [8.299, 5.465, 21.71], [3.038, 0.261, 23.665], [8.284, 7.991, 21.908], [7.032, 3.016, 18.5], [2.953, 1.16, 19.923], [7.718, 6.422, 15.092], [6.534, 8.319, 23.722], [4.787, 2.745, 21.902], [6.539, 5.51, 23.664], [4.788, 4.216, 23.292], [3.104, 2.488, 18.203], [8.471, 9.082, 14.753], [10.04, 5.51, 23.669], [3.038, 5.511, 23.667], [3.038, 8.321, 23.72], [8.299, 0.213, 21.71], [1.29, 5.463, 21.71], [10.04, 0.259, 23.667], [8.234, 5.736, 19.676], [4.334, 0.898, 17.616], [8.288, 2.742, 21.907], [9.9, 6.878, 19.744], [6.876, 9.397, 19.025], [3.007, 3.925, 19.521], [1.287, 7.992, 21.908], [6.634, 4.289, 19.937], [6.641, 8.377, 14.788], [3.036, 6.881, 22.194], [6.535, 6.88, 22.195], [1.288, 9.466, 23.294], [7.997, 3.403, 12.664], [5.336, 3.99, 12.207], [9.838, 3.765, 16.068], [4.792, 0.218, 21.709], [10.04, 3.069, 23.716], [8.288, 9.465, 23.294], [6.536, 3.07, 23.718], [1.291, 2.742, 21.905], [1.29, 4.215, 23.294], [8.353, 0.17, 19.491], [3.04, 3.07, 23.719], [6.696, 1.452, 19.91], [4.934, 4.434, 16.251], [6.537, 1.632, 22.194], [9.987, 1.328, 20.128], [7.772, 6.6, 17.894], [8.291, 4.215, 23.294], [4.646, 4.968, 19.669], [6.898, 3.995, 16.575], [10.009, 1.996, 16.766], [10.039, 1.629, 22.192], [4.789, 5.466, 21.708], [10.032, 6.656, 16.542], [10.041, 7.611, 14.531], [3.362, 3.188, 16.326], [9.387, 1.283, 12.219], [2.042, 6.924, 17.876], [4.927, 10.505, 19.472], [7.086, 5.296, 13.316], [4.269, 8.555, 18.709], [8.741, 4.216, 18.46], [3.104, 5.434, 11.338], [4.807, 5.505, 14.612], [4.416, 0.995, 15.499], [5.796, 8.26, 16.454], [1.109, 1.188, 13.416], [9.884, 1.207, 15.015], [8.357, 1.464, 17.822], [0.775, 9.417, 13.729], [8.01, 0.521, 13.806], [9.986, 10.339, 10.025], [3.352, 6.468, 13.297], [9.242, 6.04, 12.946]]}, "notes_on_the_results": {"known_limit": "Where our DFT code holds a lanthanide's 4f shell in the core, it uses pslibrary's PAW files with an added f projector. That projector was set by agreement with VASP, so a repeat in VASP isn't wholly independent. "}, "run_times": ["melt and quench of 2 cells with the learned potential PET-MAD, 64 runs (164 atoms): 2,476 to 5,236 s each on 4 vCPUs (AMD EPYC, Intel Xeon).", "r²SCAN relaxation in VASP, 128 runs (164 atoms): 1,748 to 6,874 s each on 16 vCPUs (AMD EPYC, Intel Xeon).", "HSE06 single point in VASP, 4 runs (164 atoms): 1,313 to 2,103 s each on 16 vCPUs (AMD EPYC, Intel Xeon)."]}